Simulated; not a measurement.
{"formula": "Al4SnSe7", "space_group": "Pc", "property": "point defect", "of": {"defect": "Se vacancy", "site": ["Se", "2a", 0.3669, 0.4165, 0.693]}, "method": {"name": "DD-RSH-CAM supercell at one k-point, with the atoms held where r²SCAN+rVV10 left them after a search in PBEsol, and corrected for its size", "program": "VASP 6.6.1, with our DFT code for the band gap and the permittivities, and pydefect 0.10.1 for the correction", "known_error": "Seven anion vacancies' levels were 0.2 eV from measured ones on average."}, "notes": ["VASP then ran DD-RSH-CAM on seven of the defect's structures and on the perfect cell, with the atoms held. Those are the states that were stable in r²SCAN or might become so, and the hybrid hasn't tested any other charge. The valence-band top is the perfect cell's highest level, moved by r²SCAN's step from its k-point to the true top, and the gap of 3.6 eV is DD-RSH-CAM's by our DFT code. These values leave out spin–orbit coupling, which narrows the ground state's gap by 0.07 eV. DD-RSH-CAM's share of exact exchange falls from 100% at short range to 18% at long range, which is the inverse of the crystal's electronic permittivity, and is half way between at 0.4 Å.", "Only the nearest neighbours are listed, so longer bonds may be left out.", "The remaining notes are on the crystal's structure and ground state.", "The gap in r²SCAN+rVV10 is typically 20 to 30% too narrow, by our tests."], "caution": "Some of these results are doubtful; see the notes after them.", "values": {"host_band_gap_eV": 3.65, "stable_charges": [2, 0, -2], "transition_levels": [{"charges": "+2/0", "above_valence_band_eV": 1.2, "below_conduction_band_eV": 2.45}, {"charges": "0/-2", "above_valence_band_eV": 2.93, "below_conduction_band_eV": 0.72}]}, "structure": {"cell": {"a": 7.597, "b": 6.685, "c": 13.022, "beta": 106.45}, "sites": [["Al", "2a", 0, 0.0598, 0], ["Al", "2a", 0.2489, 0.4235, 0.5067], ["Al", "2a", 0.3708, 0.2467, 0.2404], ["Al", "2a", 0.5041, 0.0722, 0.0025], ["Sn", "2a", 0.8457, 0.3657, 0.1917], ["Se", "2a", 0.0914, 0.0582, 0.1922], ["Se", "2a", 0.2144, 0.2437, 0.9266], ["Se", "2a", 0.3669, 0.4165, 0.693], ["Se", "2a", 0.4807, 0.2654, 0.4364], ["Se", "2a", 0.6058, 0.053, 0.1946], ["Se", "2a", 0.7304, 0.2618, 0.9534], ["Se", "2a", 0.958, 0.2732, 0.4354]], "relaxed_in": "r²SCAN+rVV10", "starting_structure": "a guess, made by putting other elements into another crystal's structure, and relaxing or resizing it with learned potentials"}, "ground_state": {"method": "r²SCAN+rVV10", "program": "our DFT code", "energy_above_hull_meV_per_atom": 0, "magnetic_order": "none"}, "notes_on_the_results": {"notes": ["Charges from +2 to −4 were calculated, in a supercell of 48 atoms whose images lie 10.1 Å apart. There, at one mean-value k-point, away from Γ, VASP relaxed 25 defect structures with PBEsol, and then, with r²SCAN+rVV10, the best at each charge that the defect held. A relaxation stops, often at its first step in the second functional, once it is predicted to gain under 4 meV more in the first or 8 meV in the second, and that gain is counted. One that runs out of steps may have up to 50 meV left. The size correction (after Kumagai and Oba) uses a static permittivity of 7.3 to 19.4 by axis. Of three sites it is on the one that is lowest at a charge of +2, by 0.30 and 0.91 eV in PBEsol. Its other charges were started only there, and on another site its levels may differ. Of the seven sites that Se has, only three were calculated.", "As the Fermi level rises through the gap, the defect's charge goes from +2 to 0, then −2. (+2/0) lies 1.20 eV above the valence-band top and 2.45 eV below the conduction-band bottom. It takes more than one electron at once (negative U), and there the charge +1 lies 0.42 eV higher. (0/−2) lies 2.93 eV above the valence-band top and 0.72 eV below the conduction-band bottom. It takes more than one electron at once (negative U), and there the charge −1 lies 0.30 eV higher.", "Counting from the valence-band top, the study from r²SCAN+rVV10's energies, in HSE06's gap of 3.2 eV, has (+2/0) at 0.78 eV; (0/−2) at 2.54 eV. That puts (+2/0) 2.43 eV and (0/−2) 0.67 eV below HSE06's conduction-band bottom.", "At a charge of +2, its 2 nearest Al (at first 2.33 Å away) move about 0.75 Å outwards. At a charge of 0, its 2 nearest Al (at first 2.33 Å away) move about 0.45 Å inwards. At a charge of −2, one Sn atom nearby moves 2.8 Å towards the site, and then has 2 Al at 2.58 to 2.69 Å and 1 Se at 2.93 Å.", "At a charge of +1 at least one starting structure didn't settle, or rearranged the whole cell, and is left out."]}, "run_times": {"this_property": ["Our DFT code, r²SCAN DFPT permittivity and Born charges with their ground state (24 atoms, 24 k-points, further k-points of its own for the field's response): 96 s on 16 vCPUs (AMD EPYC).", "Our DFT code, RPA@r²SCAN dielectric matrix at one q-point with its ground state (24 atoms, 2 k-points, 2,646 empty bands, 100 eV screening cutoff): 3.0 min on 16 vCPUs (AMD EPYC).", "Our DFT code, DD-RSH-CAM single point (24 atoms, 18 k-points): 3.3 min on 32 vCPUs (AMD EPYC).", "Our DFT code, DD-RSH-CAM's screened stand-in single point with band energies (24 atoms, 18 k-points, bands at 5 k-points): 4.8 min on 32 vCPUs (AMD EPYC).", "Our DFT code, r²SCAN single point (24 atoms, 18 k-points): 26 s on 4 vCPUs (AMD EPYC).", "Our DFT code, r²SCAN single point (24 atoms, 72 k-points): 26 s on 16 vCPUs (AMD EPYC).", "Our DFT code, r²SCAN single point with band energies, 5 runs (24 atoms): from 15 s (18 k-points, bands at 8 k-points) to 51 s (18 k-points, bands at 69 k-points) on 16 vCPUs (AMD EPYC), summing to 2.4 min.", "Our DFT code, HSE06 single point with band energies (24 atoms, 18 k-points, bands at 5 k-points): 4.8 min on 32 vCPUs (AMD EPYC).", "Our DFT code, r²SCAN DFPT Γ-point phonons, permittivity and Born charges with their ground state (24 atoms, 18 k-points, further k-points of its own for the field's response): 2.7 min on 16 vCPUs (AMD EPYC).", "Our DFT code, r²SCAN DFPT Γ-point phonons with their ground state (24 atoms, 60 k-points): 3.5 min on 16 vCPUs (AMD EPYC).", "pydefect, finite-size charge corrections, 32 runs: 2 to 4 s each on 4 vCPUs, summing to 76 s.", "Its runs, timed or not, include those on the perfect crystal, and the semilocal search for the defect's structures."]}}